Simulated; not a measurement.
{"formula": "Fr2Cu2Cl5", "space_group": "Imma", "property": "relaxed structure and formation energy", "method": {"name": "r²SCAN+rVV10", "program": "dft", "known_error": "On compounds with a large volume per atom in our tests, it missed measured formation enthalpies by 0.06 eV per atom and volumes by 1.7% on average."}, "notes": ["A learned potential took the relaxation's first steps, and DFT finished it. No distortion of lower symmetry was looked for, except any that an order of spins or orbitals brings, so the crystal may be unstable against one.", "The values with spin–orbit coupling rest on a further run, with no atom moved and the spins started along c. All the others leave it out.", "The hull is built from a list of measured and predicted phases of these elements, in the same method. Most of those were relaxed by a learned potential and then loosely by DFT, which in a few left the potential's cell as it was.", "The states at the Fermi level are averaged over about 0.1 eV.", "A label such as Cu1 counts that element's sites, in the structure's order.", "The formation energy is relative to bcc Fr (a calculated form, as the solid has never been made), fcc Cu and Cl₂ molecules.", "Our list of phases has no other structure of this formula, so none was compared.", "Nearly all the compounds of Fr from which the hull is built are copies of like elements' compounds, so a missing competing phase is likelier than usual.", "r²SCAN binds monovalent Cu in halides too weakly against divalent Cu and the metal, by 0.3 to 0.5 eV for each Cu atom in our tests against measurement. So it makes the real CuCl, CuBr and CuI unstable, and halides with less Cu too stable.", "Francium has no stable isotope, so this crystal is radioactive.", "Without a U, r²SCAN+rVV10 can turn an insulating oxide or halide with moments into a metal.", "r²SCAN+rVV10 can give a metal moments that are too large, or that the real one lacks, and can choose the wrong order."], "caution": "Some of these results are doubtful; see the notes after them.", "structure": {"cell": {"a": 6.976, "b": 21.104, "c": 6.934}, "sites": [["Fr", "8h", 0, 0.1218, 0.4701], ["Cu", "4a", 0, 0, 0], ["Cu", "4e", 0, 0.25, 0.0272], ["Cl", "4c", 0.25, 0.25, 0.25], ["Cl", "8g", 0.25, 0.503, 0.25], ["Cl", "8h", 0, 0.1485, 0.9523]], "relaxed_in": "r²SCAN+rVV10", "before_relaxation": {"source": "a guess, made by putting other elements into another crystal's structure, with its cell estimated from like compounds, by learned potentials and a fit to DFT's volumes", "space_group": "Imma", "cell": {"a": 6.934, "b": 21.79, "c": 6.9}, "sites": [["Fr", "8h", 0, 0.1215, 0.464], ["Cu", "4a", 0, 0, 0], ["Cu", "4e", 0, 0.25, 0.0173], ["Cl", "4c", 0.25, 0.25, 0.25], ["Cl", "8g", 0.25, 0.5027, 0.25], ["Cl", "8h", 0, 0.1505, 0.9447]]}}, "values": {"formation_energy_eV_per_atom": -1.427, "energy_above_hull_meV_per_atom": 37, "band_gap_eV": 0.0, "states_at_fermi_level_per_eV_per_atom": 0.26, "unenhanced_sommerfeld_coefficient_mJ_per_K2_per_mol_of_atoms": 0.6, "density_g_per_cm3": 4.88, "volume_Å3_per_atom": 28.36, "magnetic_order": "ferromagnetic", "kind_of_order_is_decided_in_this_method": false, "net_moment_μB_per_formula_unit": 0.67, "formation_energy_with_spin_orbit_eV_per_atom": -1.427, "band_gap_with_spin_orbit_eV": 0.0, "states_at_fermi_level_with_spin_orbit_per_eV_per_atom": 0.26, "dimensions_of_bonding": 3, "is_polar": false, "nearest_neighbours_Å": {"Cu–Cl": 2.2, "Fr–Cl": 3.39}, "neighbours": {"Fr": "10 Cl at 3.39 to 3.63 Å", "Cu1": "6 Cl (4 at 2.46 and 2 at 3.15 Å)", "Cu2": "4 Cl (2 at 2.20 and 2 at 2.33 Å) [CuCl₄, with angles of 97, 99 and 153°]", "Cl1": "2 Cu at 2.33 Å (180° apart) and 4 Fr at 3.56 Å", "Cl2": "2 Cu at 2.46 Å (177° apart) and 4 Fr (2 at 3.51 and 2 at 3.62 Å)", "Cl3": "2 Cu at 2.20 and 3.15 Å and 4 Fr (1 at 3.39, 2 at 3.57 and 1 at 3.63 Å)"}, "lowest_mixture_of_other_formulas": [{"formula": "FrCuCl3", "space_group": "P6_122", "share_of_atoms": 0.556, "formation_energy_eV_per_atom": -1.452, "structure_is_by_analogy": true}, {"formula": "Fr2CuCl4", "space_group": "Cmce", "share_of_atoms": 0.389, "formation_energy_eV_per_atom": -1.689, "structure_is_by_analogy": true}, {"formula": "Cu", "share_of_atoms": 0.056}], "energy_above_that_mixture_meV_per_atom": 37}, "notes_on_the_results": {"notes": ["Through its 6 Cl, Cu1 shares corners with 6 Cu (Cu–Cl–Cu 160 to 177°). Through its 4 Cl, Cu2 shares corners with 4 Cu (Cu–Cl–Cu 160 to 180°). That count leaves out Fr.", "The relaxed crystal is itself among the listed phases, one built by analogy with a form of Cs₂Cu₂Cl₅.", "The magnetic order is undecided, since the lowest states are too close to rank with confidence.", "Its electrons could fill whole bands, but these overlap the next by at least 0.76 eV."]}, "run_times": {"relaxation_and_ground_state": ["The learned potential PET-MAD, first guess at the structure, which DFT may not use (18 atoms): 12 s on 4 vCPUs (AMD EPYC).", "r²SCAN+rVV10 single point, 2 runs (18 atoms): 94 s (36 k-points, light settings) and 3.6 min (24 k-points, spin-polarised) on 4 vCPUs (Intel Xeon).", "r²SCAN+rVV10 single point, 15 runs (spin-polarised): from 35 s (18 atoms, 36 k-points, light settings) to 29 min (36 atoms, 128 k-points) on 16 vCPUs (Intel Xeon), summing to 70 min.", "r²SCAN+rVV10 relaxation, 3 runs (spin-polarised): from 6.6 min (18 atoms, 72 k-points, 7 steps) to 74 min (36 atoms, 36 k-points, 18 steps) on 16 vCPUs (Intel Xeon), summing to 1.7 h.", "r²SCAN+rVV10 single point with band energies (18 atoms, 256 k-points, bands at 93 k-points, spin-polarised): 4.3 min on 16 vCPUs (Intel Xeon).", "r²SCAN+rVV10 single point with density of states (18 atoms, 64 k-points, 512-point k-mesh for the density of states, spin-polarised): 2.9 min on 16 vCPUs (Intel Xeon).", "r²SCAN+rVV10+SOC single point with density of states (18 atoms, 64 k-points, 512-point k-mesh for the density of states): 34 min on 16 vCPUs (Intel Xeon).", "Together these used 57 vCPU-hours."]}}